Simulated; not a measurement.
{"material": "amorphous Zr₀.₈Ca₀.₂O₁.₈ on 4H-SiC", "family": "amorphous insulators on GaN and silicon carbide", "design": {"channel": "4H-SiC", "host": "Zr", "guest": "Ca", "share": 0.2, "nitrogen": 0}, "what": "one periodic stack of amorphous Zr₀.₈Ca₀.₂O₁.₈ and 4H-SiC(0001), with two interfaces", "formula": "Ca7Zr28C120H24O75Si120", "method": "Quenched from the melt with the learned potential PET-MAD, and partly relaxed in r²SCAN with the channel's inner planes held. The barriers use this stack's line-up, HSE06 edges for the channel, and dielectric-dependent PBE0 edges for the vibrating glass. The channel is two mirrored halves, whose backs are capped with hydrogen and face each other across a gap.", "check_against_measurements": {"summary": "Barriers for holes were compared with 18 photoemission values from three groups, mostly of simple oxides on GaN. A change of insulator within one group's values was 0.63 eV off, against 1.03 eV for predicting no change, but among the metal oxides alone it was hardly better than predicting no change. Barriers for electrons failed the same check (1.6 eV off, no better than no change), and oxynitrides, the interface's own dipole and the other properties are unchecked.", "properties": {"barrier for holes": {"bar": "missed, with an error in a change of 0.63 eV, where 0.5 was allowed and predicting no change gives 1.03", "least_change_taken_as_resolved": "0.65 eV"}}, "failed": {"barrier for electrons": "an error in a change of 1.63 eV, against a bar of 0.50 and 1.60 for predicting no change"}}, "known_limit": "Against 12 measured cases on GaN and SiC, ten of this method's conduction edges were within about 0.8 eV, as often high as low. MgO's was about 3 eV too low, and that of an oxide of Al and Ti 1.5 eV too high. So a change in the barrier for electrons between insulators was no better than predicting none.", "caveats": ["By our own rule, a cell is partly crystallised if its cations' strongest Bragg peak is over half a perfect crystal's. Glassy ones have 0.15 to 0.4 of it, and some lie between.", "The hybrid's gaps of these glasses can miss those of real films by about 2 eV either way. Silica's is 9.9 eV against a measured 8.9 (Afanas'ev and Stesmans, 2000), and MgO's barriers on GaN are 2.3 eV for holes and 0.1 for electrons, against a measured 1.2 and 2.8 (Supardan and colleagues, 2019)."], "quench_ps": 14.1, "partly_crystallised": false, "strongest_bragg_peak_of_the_cations": 0.223, "barriers_ev": {"electrons": -0.081, "holes": 2.761}, "r2scan_gap_at_one_k_point_ev": 2.184, "largest_force_left_ev_angstrom": 0.099, "structure_from_learned_potential": {"lattice_angstrom": [[9.228, 5.328, 0.0], [-9.228, 5.328, 0.0], [0.0, 0.0, 46.204]], "sites_fractional": [["Si", 0.0026, 0.5027, 0.5933], ["Si", 0.1688, 0.8368, 0.5917], ["Si", 0.9985, 0.0007, 0.5947], ["Si", 0.1678, 0.3363, 0.5945], ["Si", 0.3325, 0.6679, 0.5925], ["Si", 0.3335, 0.1705, 0.5935], ["Si", 0.5025, 0.4999, 0.5931], ["Si", 0.6628, 0.8338, 0.5922], ["Si", 0.5005, 0.008, 0.5938], ["Si", 0.6702, 0.3364, 0.592], ["Si", 0.8348, 0.6714, 0.5938], ["Si", 0.8335, 0.169, 0.5934], ["C", 0.1666, 0.6675, 0.579], ["C", 0.3334, 0.0048, 0.5793], ["C", 0.1663, 0.1694, 0.5805], ["C", 0.3355, 0.5011, 0.5801], ["C", 0.498, 0.8369, 0.5796], ["C", 0.5019, 0.3345, 0.5794], ["C", 0.6675, 0.6679, 0.5796], ["C", 0.8316, 0.0011, 0.5802], ["C", 0.6691, 0.1705, 0.5791], ["C", 0.8363, 0.5048, 0.5801], ["C", 0.9995, 0.8348, 0.5796], ["C", 0.0016, 0.3357, 0.5801], ["Si", 0.1664, 0.6664, 0.5384], ["Si", 0.3334, 0.0011, 0.5387], ["Si", 0.1664, 0.1671, 0.5393], ["Si", 0.3336, 0.4998, 0.5389], ["Si", 0.4995, 0.8342, 0.5388], ["Si", 0.5, 0.3332, 0.5386], ["Si", 0.667, 0.6668, 0.5387], ["Si", 0.8331, 0.0004, 0.5391], ["Si", 0.667, 0.1671, 0.5386], ["Si", 0.8341, 0.5012, 0.5388], ["Si", 0.9995, 0.8335, 0.5388], ["Si", 0.0004, 0.3337, 0.539], ["C", 0.1667, 0.5, 0.5251], ["C", 0.3333, 0.8333, 0.5251], ["C", 0.1667, 1.0, 0.5251], ["C", 0.3333, 0.3333, 0.5251], ["C", 0.5, 0.6667, 0.5251], ["C", 0.5, 0.1667, 0.5251], ["C", 0.6667, 0.5, 0.5251], ["C", 0.8333, 0.8333, 0.5251], ["C", 0.6667, 1.0, 0.5251], ["C", 0.8333, 0.3333, 0.5251], ["C", 0.0, 0.6667, 0.5251], ["C", 0.0, 0.1667, 0.5251], ["Si", 0.1667, 0.5, 0.4841], ["Si", 0.3333, 0.8333, 0.4841], ["Si", 0.1667, 1.0, 0.4841], ["Si", 0.3333, 0.3333, 0.4841], ["Si", 0.5, 0.6667, 0.4841], ["Si", 0.5, 0.1667, 0.4841], ["Si", 0.6667, 0.5, 0.4841], ["Si", 0.8333, 0.8333, 0.4841], ["Si", 0.6667, 1.0, 0.4841], ["Si", 0.8333, 0.3333, 0.4841], ["Si", 0.0, 0.6667, 0.4841], ["Si", 0.0, 0.1667, 0.4841], ["C", 0.1667, 0.6667, 0.4705], ["C", 0.3333, 0.0, 0.4705], ["C", 0.1667, 0.1667, 0.4705], ["C", 0.3333, 0.5, 0.4705], ["C", 0.5, 0.8333, 0.4705], ["C", 0.5, 0.3333, 0.4705], ["C", 0.6667, 0.6667, 0.4705], ["C", 0.8333, 0.0, 0.4705], ["C", 0.6667, 0.1667, 0.4705], ["C", 0.8333, 0.5, 0.4705], ["C", 0.0, 0.8333, 0.4705], ["C", 0.0, 0.3333, 0.4705], ["Si", 0.1667, 0.6667, 0.4296], ["Si", 0.3333, 0.0, 0.4296], ["Si", 0.1667, 0.1667, 0.4296], ["Si", 0.3333, 0.5, 0.4296], ["Si", 0.5, 0.8333, 0.4296], ["Si", 0.5, 0.3333, 0.4296], ["Si", 0.6667, 0.6667, 0.4296], ["Si", 0.8333, 0.0, 0.4296], ["Si", 0.6667, 0.1667, 0.4296], ["Si", 0.8333, 0.5, 0.4296], ["Si", 0.0, 0.8333, 0.4296], ["Si", 0.0, 0.3333, 0.4296], ["C", 1.0, 0.5, 0.4161], ["C", 0.1667, 0.8333, 0.4161], ["C", 0.0, 0.0, 0.4161], ["C", 0.1667, 0.3333, 0.4161], ["C", 0.3333, 0.6667, 0.4161], ["C", 0.3333, 0.1667, 0.4161], ["C", 0.5, 0.5, 0.4161], ["C", 0.6667, 0.8333, 0.4161], ["C", 0.5, 1.0, 0.4161], ["C", 0.6667, 0.3333, 0.4161], ["C", 0.8333, 0.6667, 0.4161], ["C", 0.8333, 0.1667, 0.4161], ["Si", 1.0, 0.5, 0.3751], ["Si", 0.1667, 0.8333, 0.3751], ["Si", 0.0, 0.0, 0.3751], ["Si", 0.1667, 0.3333, 0.3751], ["Si", 0.3333, 0.6667, 0.3751], ["Si", 0.3333, 0.1667, 0.3751], ["Si", 0.5, 0.5, 0.3751], ["Si", 0.6667, 0.8333, 0.3751], ["Si", 0.5, 1.0, 0.3751], ["Si", 0.6667, 0.3333, 0.3751], ["Si", 0.8333, 0.6667, 0.3751], ["Si", 0.8333, 0.1667, 0.3751], ["C", 0.1667, 0.6667, 0.3615], ["C", 0.3333, 0.0, 0.3615], ["C", 0.1667, 0.1667, 0.3615], ["C", 0.3333, 0.5, 0.3615], ["C", 0.5, 0.8333, 0.3615], ["C", 0.5, 0.3333, 0.3615], ["C", 0.6667, 0.6667, 0.3615], ["C", 0.8333, 0.0, 0.3615], ["C", 0.6667, 0.1667, 0.3615], ["C", 0.8333, 0.5, 0.3615], ["C", 0.0, 0.8333, 0.3615], ["C", 0.0, 0.3333, 0.3615], ["H", 0.1667, 0.6667, 0.3383], ["H", 0.3333, 0.0, 0.3383], ["H", 0.1667, 0.1667, 0.3383], ["H", 0.3333, 0.5, 0.3383], ["H", 0.5, 0.8333, 0.3383], ["H", 0.5, 0.3333, 0.3383], ["H", 0.6667, 0.6667, 0.3383], ["H", 0.8333, 0.0, 0.3383], ["H", 0.6667, 0.1667, 0.3383], ["H", 0.8333, 0.5, 0.3383], ["H", 0.0, 0.8333, 0.3383], ["H", 0.0, 0.3333, 0.3383], ["Si", 0.0015, 0.4992, 0.9996], ["Si", 0.1689, 0.8367, 0.9997], ["Si", 0.9985, 0.0005, 0.9996], ["Si", 0.1682, 0.3361, 0.9991], ["Si", 0.3306, 0.667, 0.002], ["Si", 0.3368, 0.1695, 0.9976], ["Si", 0.5016, 0.5007, 0.0012], ["Si", 0.6684, 0.8323, 0.0007], ["Si", 0.5055, 0.9997, 0.9984], ["Si", 0.6648, 0.3302, 0.0003], ["Si", 0.8334, 0.6625, 0.0007], ["Si", 0.8376, 0.1715, 0.9986], ["C", 0.1647, 0.6682, 0.0137], ["C", 0.3367, 0.0028, 0.0123], ["C", 0.1684, 0.1675, 0.0119], ["C", 0.3344, 0.5005, 0.0141], ["C", 0.5011, 0.8323, 0.014], ["C", 0.4995, 0.3331, 0.0136], ["C", 0.6689, 0.6661, 0.0141], ["C", 0.8335, 0.0013, 0.0133], ["C", 0.6687, 0.1667, 0.0134], ["C", 0.8339, 0.4974, 0.0136], ["C", 0.9999, 0.8333, 0.0133], ["C", 0.0033, 0.3356, 0.0137], ["Si", 0.1659, 0.6669, 0.0545], ["Si", 0.3342, 0.001, 0.0537], ["Si", 0.1671, 0.1668, 0.0537], ["Si", 0.3332, 0.4998, 0.0547], ["Si", 0.5005, 0.8337, 0.0545], ["Si", 0.4994, 0.3326, 0.0544], ["Si", 0.6671, 0.6666, 0.0548], ["Si", 0.8333, 0.0006, 0.0542], ["Si", 0.6671, 0.1665, 0.054], ["Si", 0.8336, 0.4992, 0.0544], ["Si", 0.0, 0.8335, 0.0543], ["Si", 0.0004, 0.3337, 0.0543], ["C", 0.1667, 0.5, 0.068], ["C", 0.3333, 0.8333, 0.068], ["C", 0.1667, 1.0, 0.068], ["C", 0.3333, 0.3333, 0.068], ["C", 0.5, 0.6667, 0.068], ["C", 0.5, 0.1667, 0.068], ["C", 0.6667, 0.5, 0.068], ["C", 0.8333, 0.8333, 0.068], ["C", 0.6667, 1.0, 0.068], ["C", 0.8333, 0.3333, 0.068], ["C", 0.0, 0.6667, 0.068], ["C", 0.0, 0.1667, 0.068], ["Si", 0.1667, 0.5, 0.109], ["Si", 0.3333, 0.8333, 0.109], ["Si", 0.1667, 1.0, 0.109], ["Si", 0.3333, 0.3333, 0.109], ["Si", 0.5, 0.6667, 0.109], ["Si", 0.5, 0.1667, 0.109], ["Si", 0.6667, 0.5, 0.109], ["Si", 0.8333, 0.8333, 0.109], ["Si", 0.6667, 1.0, 0.109], ["Si", 0.8333, 0.3333, 0.109], ["Si", 0.0, 0.6667, 0.109], ["Si", 0.0, 0.1667, 0.109], ["C", 0.1667, 0.6667, 0.1226], ["C", 0.3333, 0.0, 0.1226], ["C", 0.1667, 0.1667, 0.1226], ["C", 0.3333, 0.5, 0.1226], ["C", 0.5, 0.8333, 0.1226], ["C", 0.5, 0.3333, 0.1226], ["C", 0.6667, 0.6667, 0.1226], ["C", 0.8333, 0.0, 0.1226], ["C", 0.6667, 0.1667, 0.1226], ["C", 0.8333, 0.5, 0.1226], ["C", 0.0, 0.8333, 0.1226], ["C", 0.0, 0.3333, 0.1226], ["Si", 0.1667, 0.6667, 0.1635], ["Si", 0.3333, 0.0, 0.1635], ["Si", 0.1667, 0.1667, 0.1635], ["Si", 0.3333, 0.5, 0.1635], ["Si", 0.5, 0.8333, 0.1635], ["Si", 0.5, 0.3333, 0.1635], ["Si", 0.6667, 0.6667, 0.1635], ["Si", 0.8333, 0.0, 0.1635], ["Si", 0.6667, 0.1667, 0.1635], ["Si", 0.8333, 0.5, 0.1635], ["Si", 0.0, 0.8333, 0.1635], ["Si", 0.0, 0.3333, 0.1635], ["C", 1.0, 0.5, 0.177], ["C", 0.1667, 0.8333, 0.177], ["C", 0.0, 0.0, 0.177], ["C", 0.1667, 0.3333, 0.177], ["C", 0.3333, 0.6667, 0.177], ["C", 0.3333, 0.1667, 0.177], ["C", 0.5, 0.5, 0.177], ["C", 0.6667, 0.8333, 0.177], ["C", 0.5, 1.0, 0.177], ["C", 0.6667, 0.3333, 0.177], ["C", 0.8333, 0.6667, 0.177], ["C", 0.8333, 0.1667, 0.177], ["Si", 1.0, 0.5, 0.218], ["Si", 0.1667, 0.8333, 0.218], ["Si", 0.0, 0.0, 0.218], ["Si", 0.1667, 0.3333, 0.218], ["Si", 0.3333, 0.6667, 0.218], ["Si", 0.3333, 0.1667, 0.218], ["Si", 0.5, 0.5, 0.218], ["Si", 0.6667, 0.8333, 0.218], ["Si", 0.5, 1.0, 0.218], ["Si", 0.6667, 0.3333, 0.218], ["Si", 0.8333, 0.6667, 0.218], ["Si", 0.8333, 0.1667, 0.218], ["C", 0.1667, 0.6667, 0.2316], ["C", 0.3333, 0.0, 0.2316], ["C", 0.1667, 0.1667, 0.2316], ["C", 0.3333, 0.5, 0.2316], ["C", 0.5, 0.8333, 0.2316], ["C", 0.5, 0.3333, 0.2316], ["C", 0.6667, 0.6667, 0.2316], ["C", 0.8333, 0.0, 0.2316], ["C", 0.6667, 0.1667, 0.2316], ["C", 0.8333, 0.5, 0.2316], ["C", 0.0, 0.8333, 0.2316], ["C", 0.0, 0.3333, 0.2316], ["H", 0.1667, 0.6667, 0.2548], ["H", 0.3333, 0.0, 0.2548], ["H", 0.1667, 0.1667, 0.2548], ["H", 0.3333, 0.5, 0.2548], ["H", 0.5, 0.8333, 0.2548], ["H", 0.5, 0.3333, 0.2548], ["H", 0.6667, 0.6667, 0.2548], ["H", 0.8333, 0.0, 0.2548], ["H", 0.6667, 0.1667, 0.2548], ["H", 0.8333, 0.5, 0.2548], ["H", 0.0, 0.8333, 0.2548], ["H", 0.0, 0.3333, 0.2548], ["O", 0.8825, 0.5245, 0.6787], ["Zr", 0.3278, 0.0335, 0.7763], ["O", 0.9422, 0.6476, 0.9134], ["O", 0.6596, 0.334, 0.9651], ["O", 0.4846, 0.5549, 0.7996], ["O", 0.6441, 0.8132, 0.6277], ["Zr", 0.1234, 0.2973, 0.7226], ["O", 0.2192, 0.5529, 0.7235], ["O", 0.2144, 0.6142, 0.9067], ["O", 0.9058, 0.9055, 0.9081], ["Ca", 0.7646, 0.6522, 0.884], ["O", 0.9999, 0.5029, 0.6298], ["O", 0.5176, 0.4948, 0.629], ["Zr", 0.3319, 0.7728, 0.7324], ["O", 0.3319, 0.1917, 0.8995], ["O", 0.9862, 0.9863, 0.9641], ["O", 0.4563, 0.912, 0.7019], ["O", 0.5809, 0.6942, 0.8682], ["O", 0.9948, 0.3257, 0.7527], ["Zr", 0.0295, 0.716, 0.657], ["Zr", 0.225, 0.511, 0.6604], ["O", 0.4386, 0.6333, 0.6752], ["Zr", 0.0644, 0.382, 0.793], ["Zr", 0.0653, 0.916, 0.7263], ["Zr", 0.4955, 0.1136, 0.7115], ["O", 0.8199, 0.8849, 0.8143], ["O", 0.2622, 0.9226, 0.8157], ["Zr", 0.3066, 0.7591, 0.8132], ["O", 0.0697, 0.2314, 0.9073], ["O", 0.1654, 0.8455, 0.9639], ["O", 0.3883, 0.8712, 0.7718], ["O", 0.3863, 0.4999, 0.916], ["O", 0.996, 0.9961, 0.629], ["Zr", 0.0972, 0.4093, 0.9295], ["O", 0.1659, 0.6629, 0.6791], ["O", 0.1489, 0.9088, 0.9075], ["O", 0.0671, 0.2054, 0.8064], ["O", 0.3191, 0.6621, 0.9665], ["Ca", 0.3653, 0.9944, 0.9325], ["O", 0.3779, 0.1726, 0.6878], ["O", 0.9034, 0.3642, 0.9135], ["O", 0.3443, 0.1906, 0.6292], ["O", 0.5126, 0.9923, 0.964], ["O", 0.5073, 0.1932, 0.7523], ["Zr", 0.5126, 0.3113, 0.657], ["Ca", 0.7412, 0.255, 0.7658], ["O", 0.5797, 0.4941, 0.6832], ["Zr", 0.4428, 0.3555, 0.9302], ["O", 0.9709, 0.6647, 0.8551], ["Zr", 0.0041, 0.5191, 0.7125], ["Zr", 0.8346, 0.3274, 0.6563], ["O", 0.6928, 0.4482, 0.7857], ["O", 0.8318, 0.6754, 0.6309], ["O", 0.6631, 0.8167, 0.965], ["O", 0.5038, 0.0246, 0.6281], ["Zr", 0.8556, 0.5531, 0.8199], ["O", 0.5035, 0.5089, 0.9654], ["Zr", 0.4752, 0.6755, 0.9431], ["Ca", 0.7831, 0.011, 0.9333], ["O", 0.1747, 0.3507, 0.964], ["Zr", 0.6587, 0.6769, 0.6555], ["O", 0.5068, 0.7311, 0.7344], ["Zr", 0.0297, 0.0074, 0.8106], ["Ca", 0.3539, 0.0886, 0.8521], ["O", 0.1236, 0.0041, 0.7712], ["Zr", 0.6249, 0.7117, 0.826], ["Zr", 0.8176, 0.4556, 0.9366], ["O", 0.8344, 0.1856, 0.6289], ["O", 0.8381, 0.6522, 0.9647], ["O", 0.1175, 0.0452, 0.8512], ["O", 0.2221, 0.6482, 0.8506], ["O", 0.8483, 0.8167, 0.7404], ["O", 0.6996, 0.5751, 0.838], ["O", 0.6404, 0.4444, 0.9129], ["O", 0.3897, 0.2112, 0.8028], ["O", 0.1677, 0.8308, 0.6268], ["Zr", 0.4815, 0.3963, 0.7777], ["O", 0.6455, 0.238, 0.6803], ["O", 0.322, 0.6598, 0.6279], ["Zr", 0.8136, 0.607, 0.7534], ["O", 0.2633, 0.3689, 0.6882], ["O", 0.7134, 0.8362, 0.6855], ["O", 0.3522, 0.8931, 0.879], ["O", 0.5353, 0.8307, 0.9132], ["Zr", 0.7107, 0.8944, 0.7255], ["Zr", 0.991, 0.8267, 0.9406], ["O", 0.8524, 0.183, 0.9642], ["O", 0.7021, 0.0683, 0.7346], ["O", 0.0383, 0.0902, 0.7145], ["O", 0.5992, 0.5311, 0.7419], ["O", 0.9996, 0.4949, 0.9636], ["O", 0.8934, 0.382, 0.8083], ["O", 0.9342, 0.7006, 0.7903], ["O", 0.1728, 0.3501, 0.6303], ["O", 0.0546, 0.8743, 0.6837], ["O", 0.0038, 0.353, 0.6865], ["Ca", 0.1474, 0.1173, 0.6621], ["O", 0.0342, 0.7043, 0.7334], ["Zr", 0.4167, 0.7362, 0.877], ["Zr", 0.4484, 0.5273, 0.7132], ["Zr", 0.126, 0.7215, 0.8848], ["O", 0.351, 0.1839, 0.9617], ["O", 0.3125, 0.3644, 0.7457], ["O", 0.2094, 0.5859, 0.7879], ["O", 0.8204, 0.4385, 0.7356], ["Ca", 0.4879, 0.8587, 0.6559], ["Zr", 0.1056, 0.0779, 0.8937], ["O", 0.6799, 0.3448, 0.6283], ["O", 0.4946, 0.8116, 0.8317], ["O", 0.2796, 0.958, 0.7319]]}, "structure_after_r2scan": {"lattice_angstrom": [[9.228, 5.328, 0.0], [-9.228, 5.328, 0.0], [0.0, 0.0, 46.204]], "sites_fractional": [["Si", 0.0018, 0.5001, 0.5934], ["Si", 0.1679, 0.8347, 0.5919], ["Si", 0.998, 0.9991, 0.5946], ["Si", 0.1669, 0.334, 0.5941], ["Si", 0.3313, 0.6657, 0.5925], ["Si", 0.3319, 0.1678, 0.5932], ["Si", 0.5016, 0.4978, 0.5928], ["Si", 0.6626, 0.8313, 0.5923], ["Si", 0.4997, 0.0055, 0.5938], ["Si", 0.6689, 0.3339, 0.5918], ["Si", 0.8346, 0.6696, 0.5935], ["Si", 0.8325, 0.1664, 0.5931], ["C", 0.1658, 0.6658, 0.5792], ["C", 0.3326, 0.0023, 0.5794], ["C", 0.1655, 0.1676, 0.5803], ["C", 0.3348, 0.4996, 0.5801], ["C", 0.4976, 0.8347, 0.5799], ["C", 0.5009, 0.3323, 0.5793], ["C", 0.6671, 0.6661, 0.5796], ["C", 0.831, 0.999, 0.5802], ["C", 0.668, 0.1683, 0.579], ["C", 0.8355, 0.5027, 0.5803], ["C", 0.9996, 0.8336, 0.5796], ["C", 0.0007, 0.3336, 0.58], ["Si", 0.1662, 0.6661, 0.5385], ["Si", 0.3331, 0.0006, 0.5387], ["Si", 0.1662, 0.1667, 0.5391], ["Si", 0.3336, 0.4996, 0.5389], ["Si", 0.4994, 0.8338, 0.5388], ["Si", 0.4999, 0.3328, 0.5385], ["Si", 0.667, 0.6665, 0.5386], ["Si", 0.8329, 0.9999, 0.539], ["Si", 0.6667, 0.1666, 0.5385], ["Si", 0.8342, 0.5008, 0.5388], ["Si", 0.9996, 0.8333, 0.5388], ["Si", 0.0003, 0.3334, 0.5389], ["C", 0.1667, 0.5, 0.5251], ["C", 0.3333, 0.8333, 0.5251], ["C", 0.1667, 1.0, 0.5251], ["C", 0.3333, 0.3333, 0.5251], ["C", 0.5, 0.6667, 0.5251], ["C", 0.5, 0.1667, 0.5251], ["C", 0.6667, 0.5, 0.5251], ["C", 0.8333, 0.8333, 0.5251], ["C", 0.6667, 1.0, 0.5251], ["C", 0.8333, 0.3333, 0.5251], ["C", 0.0, 0.6667, 0.5251], ["C", 0.0, 0.1667, 0.5251], ["Si", 0.1667, 0.5, 0.4841], ["Si", 0.3333, 0.8333, 0.4841], ["Si", 0.1667, 1.0, 0.4841], ["Si", 0.3333, 0.3333, 0.4841], ["Si", 0.5, 0.6667, 0.4841], ["Si", 0.5, 0.1667, 0.4841], ["Si", 0.6667, 0.5, 0.4841], ["Si", 0.8333, 0.8333, 0.4841], ["Si", 0.6667, 1.0, 0.4841], ["Si", 0.8333, 0.3333, 0.4841], ["Si", 0.0, 0.6667, 0.4841], ["Si", 0.0, 0.1667, 0.4841], ["C", 0.1667, 0.6667, 0.4705], ["C", 0.3333, 0.0, 0.4705], ["C", 0.1667, 0.1667, 0.4705], ["C", 0.3333, 0.5, 0.4705], ["C", 0.5, 0.8333, 0.4705], ["C", 0.5, 0.3333, 0.4705], ["C", 0.6667, 0.6667, 0.4705], ["C", 0.8333, 0.0, 0.4705], ["C", 0.6667, 0.1667, 0.4705], ["C", 0.8333, 0.5, 0.4705], ["C", 0.0, 0.8333, 0.4705], ["C", 0.0, 0.3333, 0.4705], ["Si", 0.1667, 0.6667, 0.4296], ["Si", 0.3333, 0.0, 0.4296], ["Si", 0.1667, 0.1667, 0.4296], ["Si", 0.3333, 0.5, 0.4296], ["Si", 0.5, 0.8333, 0.4296], ["Si", 0.5, 0.3333, 0.4296], ["Si", 0.6667, 0.6667, 0.4296], ["Si", 0.8333, 0.0, 0.4296], ["Si", 0.6667, 0.1667, 0.4296], ["Si", 0.8333, 0.5, 0.4296], ["Si", 0.0, 0.8333, 0.4296], ["Si", 0.0, 0.3333, 0.4296], ["C", 1.0, 0.5, 0.4161], ["C", 0.1667, 0.8333, 0.4161], ["C", 0.0, 0.0, 0.4161], ["C", 0.1667, 0.3333, 0.4161], ["C", 0.3333, 0.6667, 0.4161], ["C", 0.3333, 0.1667, 0.4161], ["C", 0.5, 0.5, 0.4161], ["C", 0.6667, 0.8333, 0.4161], ["C", 0.5, 1.0, 0.4161], ["C", 0.6667, 0.3333, 0.4161], ["C", 0.8333, 0.6667, 0.4161], ["C", 0.8333, 0.1667, 0.4161], ["Si", 1.0, 0.5, 0.3751], ["Si", 0.1667, 0.8333, 0.3751], ["Si", 0.0, 0.0, 0.3751], ["Si", 0.1667, 0.3333, 0.3751], ["Si", 0.3333, 0.6667, 0.3751], ["Si", 0.3333, 0.1667, 0.3751], ["Si", 0.5, 0.5, 0.3751], ["Si", 0.6667, 0.8333, 0.3751], ["Si", 0.5, 1.0, 0.3751], ["Si", 0.6667, 0.3333, 0.3751], ["Si", 0.8333, 0.6667, 0.3751], ["Si", 0.8333, 0.1667, 0.3751], ["C", 0.1667, 0.6667, 0.3615], ["C", 0.3333, 0.0, 0.3615], ["C", 0.1667, 0.1667, 0.3615], ["C", 0.3333, 0.5, 0.3615], ["C", 0.5, 0.8333, 0.3615], ["C", 0.5, 0.3333, 0.3615], ["C", 0.6667, 0.6667, 0.3615], ["C", 0.8333, 0.0, 0.3615], ["C", 0.6667, 0.1667, 0.3615], ["C", 0.8333, 0.5, 0.3615], ["C", 0.0, 0.8333, 0.3615], ["C", 0.0, 0.3333, 0.3615], ["H", 0.1667, 0.6667, 0.3383], ["H", 0.3333, 0.0, 0.3383], ["H", 0.1667, 0.1667, 0.3383], ["H", 0.3333, 0.5, 0.3383], ["H", 0.5, 0.8333, 0.3383], ["H", 0.5, 0.3333, 0.3383], ["H", 0.6667, 0.6667, 0.3383], ["H", 0.8333, 0.0, 0.3383], ["H", 0.6667, 0.1667, 0.3383], ["H", 0.8333, 0.5, 0.3383], ["H", 0.0, 0.8333, 0.3383], ["H", 0.0, 0.3333, 0.3383], ["Si", 0.9979, 0.4975, 0.9999], ["Si", 0.1668, 0.8345, 0.9998], ["Si", 0.9977, 0.999, 0.9994], ["Si", 0.1681, 0.3353, 0.9991], ["Si", 0.3295, 0.6668, 0.0022], ["Si", 0.3354, 0.1686, 0.9976], ["Si", 0.4994, 0.4989, 0.0011], ["Si", 0.6675, 0.8319, 0.0009], ["Si", 0.5057, 0.9994, 0.9983], ["Si", 0.663, 0.3284, 0.0015], ["Si", 0.8306, 0.6605, 0.0013], ["Si", 0.8399, 0.1718, 0.9986], ["C", 0.1628, 0.6666, 0.0136], ["C", 0.3361, 0.0016, 0.0119], ["C", 0.1671, 0.1663, 0.0118], ["C", 0.3333, 0.5001, 0.014], ["C", 0.5004, 0.8321, 0.0139], ["C", 0.4978, 0.3321, 0.0138], ["C", 0.6667, 0.665, 0.014], ["C", 0.8332, 0.0009, 0.013], ["C", 0.6696, 0.1654, 0.0133], ["C", 0.832, 0.4963, 0.0142], ["C", 0.9984, 0.8319, 0.0133], ["C", 0.0034, 0.3355, 0.0137], ["Si", 0.1654, 0.6665, 0.0546], ["Si", 0.3341, 0.0008, 0.0536], ["Si", 0.1668, 0.1665, 0.0536], ["Si", 0.333, 0.4996, 0.0546], ["Si", 0.5003, 0.8336, 0.0545], ["Si", 0.4989, 0.3326, 0.0545], ["Si", 0.6665, 0.6662, 0.0548], ["Si", 0.8332, 0.0005, 0.0541], ["Si", 0.6674, 0.166, 0.0541], ["Si", 0.8333, 0.4991, 0.0547], ["Si", 0.9997, 0.8332, 0.0543], ["Si", 0.0005, 0.3337, 0.0543], ["C", 0.1667, 0.5, 0.068], ["C", 0.3333, 0.8333, 0.068], ["C", 0.1667, 1.0, 0.068], ["C", 0.3333, 0.3333, 0.068], ["C", 0.5, 0.6667, 0.068], ["C", 0.5, 0.1667, 0.068], ["C", 0.6667, 0.5, 0.068], ["C", 0.8333, 0.8333, 0.068], ["C", 0.6667, 1.0, 0.068], ["C", 0.8333, 0.3333, 0.068], ["C", 0.0, 0.6667, 0.068], ["C", 0.0, 0.1667, 0.068], ["Si", 0.1667, 0.5, 0.109], ["Si", 0.3333, 0.8333, 0.109], ["Si", 0.1667, 1.0, 0.109], ["Si", 0.3333, 0.3333, 0.109], ["Si", 0.5, 0.6667, 0.109], ["Si", 0.5, 0.1667, 0.109], ["Si", 0.6667, 0.5, 0.109], ["Si", 0.8333, 0.8333, 0.109], ["Si", 0.6667, 1.0, 0.109], ["Si", 0.8333, 0.3333, 0.109], ["Si", 0.0, 0.6667, 0.109], ["Si", 0.0, 0.1667, 0.109], ["C", 0.1667, 0.6667, 0.1226], ["C", 0.3333, 0.0, 0.1226], ["C", 0.1667, 0.1667, 0.1226], ["C", 0.3333, 0.5, 0.1226], ["C", 0.5, 0.8333, 0.1226], ["C", 0.5, 0.3333, 0.1226], ["C", 0.6667, 0.6667, 0.1226], ["C", 0.8333, 0.0, 0.1226], ["C", 0.6667, 0.1667, 0.1226], ["C", 0.8333, 0.5, 0.1226], ["C", 0.0, 0.8333, 0.1226], ["C", 0.0, 0.3333, 0.1226], ["Si", 0.1667, 0.6667, 0.1635], ["Si", 0.3333, 0.0, 0.1635], ["Si", 0.1667, 0.1667, 0.1635], ["Si", 0.3333, 0.5, 0.1635], ["Si", 0.5, 0.8333, 0.1635], ["Si", 0.5, 0.3333, 0.1635], ["Si", 0.6667, 0.6667, 0.1635], ["Si", 0.8333, 0.0, 0.1635], ["Si", 0.6667, 0.1667, 0.1635], ["Si", 0.8333, 0.5, 0.1635], ["Si", 0.0, 0.8333, 0.1635], ["Si", 0.0, 0.3333, 0.1635], ["C", 1.0, 0.5, 0.177], ["C", 0.1667, 0.8333, 0.177], ["C", 0.0, 0.0, 0.177], ["C", 0.1667, 0.3333, 0.177], ["C", 0.3333, 0.6667, 0.177], ["C", 0.3333, 0.1667, 0.177], ["C", 0.5, 0.5, 0.177], ["C", 0.6667, 0.8333, 0.177], ["C", 0.5, 1.0, 0.177], ["C", 0.6667, 0.3333, 0.177], ["C", 0.8333, 0.6667, 0.177], ["C", 0.8333, 0.1667, 0.177], ["Si", 1.0, 0.5, 0.218], ["Si", 0.1667, 0.8333, 0.218], ["Si", 0.0, 0.0, 0.218], ["Si", 0.1667, 0.3333, 0.218], ["Si", 0.3333, 0.6667, 0.218], ["Si", 0.3333, 0.1667, 0.218], ["Si", 0.5, 0.5, 0.218], ["Si", 0.6667, 0.8333, 0.218], ["Si", 0.5, 1.0, 0.218], ["Si", 0.6667, 0.3333, 0.218], ["Si", 0.8333, 0.6667, 0.218], ["Si", 0.8333, 0.1667, 0.218], ["C", 0.1667, 0.6667, 0.2316], ["C", 0.3333, 0.0, 0.2316], ["C", 0.1667, 0.1667, 0.2316], ["C", 0.3333, 0.5, 0.2316], ["C", 0.5, 0.8333, 0.2316], ["C", 0.5, 0.3333, 0.2316], ["C", 0.6667, 0.6667, 0.2316], ["C", 0.8333, 0.0, 0.2316], ["C", 0.6667, 0.1667, 0.2316], ["C", 0.8333, 0.5, 0.2316], ["C", 0.0, 0.8333, 0.2316], ["C", 0.0, 0.3333, 0.2316], ["H", 0.1667, 0.6667, 0.2548], ["H", 0.3333, 0.0, 0.2548], ["H", 0.1667, 0.1667, 0.2548], ["H", 0.3333, 0.5, 0.2548], ["H", 0.5, 0.8333, 0.2548], ["H", 0.5, 0.3333, 0.2548], ["H", 0.6667, 0.6667, 0.2548], ["H", 0.8333, 0.0, 0.2548], ["H", 0.6667, 0.1667, 0.2548], ["H", 0.8333, 0.5, 0.2548], ["H", 0.0, 0.8333, 0.2548], ["H", 0.0, 0.3333, 0.2548], ["O", 0.8735, 0.5165, 0.6779], ["Zr", 0.3091, 0.0013, 0.7761], ["O", 0.9255, 0.6364, 0.9137], ["O", 0.6541, 0.3247, 0.9665], ["O", 0.4621, 0.5147, 0.7998], ["O", 0.6443, 0.808, 0.6277], ["Zr", 0.1104, 0.2862, 0.7241], ["O", 0.1893, 0.5333, 0.7268], ["O", 0.1747, 0.5775, 0.9083], ["O", 0.886, 0.8872, 0.9087], ["Ca", 0.7489, 0.6369, 0.8844], ["O", 0.0004, 0.4982, 0.6301], ["O", 0.5166, 0.4907, 0.6287], ["Zr", 0.3144, 0.753, 0.7295], ["O", 0.3083, 0.1847, 0.899], ["O", 0.9851, 0.9831, 0.9639], ["O", 0.4496, 0.9009, 0.7005], ["O", 0.5597, 0.6636, 0.8686], ["O", 0.9754, 0.2911, 0.7555], ["Zr", 0.0276, 0.7089, 0.6569], ["Zr", 0.2183, 0.5037, 0.6596], ["O", 0.4283, 0.621, 0.6753], ["Zr", 0.0326, 0.3323, 0.7967], ["Zr", 0.0504, 0.9025, 0.7263], ["Zr", 0.4835, 0.0987, 0.7108], ["O", 0.7926, 0.842, 0.8155], ["O", 0.2403, 0.8926, 0.8158], ["Zr", 0.2778, 0.72, 0.8147], ["O", 0.0344, 0.2022, 0.9086], ["O", 0.1588, 0.8387, 0.964], ["O", 0.3488, 0.8252, 0.771], ["O", 0.387, 0.512, 0.9135], ["O", 0.9945, 0.9944, 0.6289], ["Zr", 0.0536, 0.3747, 0.9325], ["O", 0.1614, 0.656, 0.6812], ["O", 0.1359, 0.8991, 0.9081], ["O", 0.0322, 0.1492, 0.8066], ["O", 0.3199, 0.666, 0.9667], ["Ca", 0.3549, 0.981, 0.9336], ["O", 0.3723, 0.1669, 0.6874], ["O", 0.8629, 0.3359, 0.915], ["O", 0.34, 0.185, 0.629], ["O", 0.5159, 0.9931, 0.9636], ["O", 0.4904, 0.1709, 0.7521], ["Zr", 0.5081, 0.3014, 0.6562], ["Ca", 0.7257, 0.2354, 0.7663], ["O", 0.5742, 0.4839, 0.6826], ["Zr", 0.4179, 0.3482, 0.9293], ["O", 0.9539, 0.6446, 0.8552], ["Zr", 0.9849, 0.5049, 0.7127], ["Zr", 0.8281, 0.3178, 0.656], ["O", 0.6791, 0.4271, 0.7858], ["O", 0.8317, 0.6719, 0.6307], ["O", 0.6633, 0.8183, 0.965], ["O", 0.5021, 0.0199, 0.6282], ["Zr", 0.8354, 0.524, 0.8214], ["O", 0.4954, 0.5037, 0.965], ["Zr", 0.4753, 0.6747, 0.9443], ["Ca", 0.7748, 0.0097, 0.9328], ["O", 0.1762, 0.3494, 0.9635], ["Zr", 0.6586, 0.67, 0.6551], ["O", 0.4887, 0.7085, 0.7329], ["Zr", 0.0038, 0.9538, 0.8111], ["Ca", 0.3303, 0.0568, 0.8526], ["O", 0.1088, 0.974, 0.771], ["Zr", 0.5968, 0.6731, 0.8264], ["Zr", 0.7967, 0.4469, 0.9373], ["O", 0.8323, 0.18, 0.6286], ["O", 0.829, 0.6458, 0.9653], ["O", 0.0932, 0.01, 0.8515], ["O", 0.198, 0.6169, 0.8528], ["O", 0.8329, 0.8044, 0.7414], ["O", 0.6762, 0.5385, 0.8393], ["O", 0.6178, 0.4306, 0.914], ["O", 0.3776, 0.1805, 0.8025], ["O", 0.1649, 0.8269, 0.6271], ["Zr", 0.4652, 0.3641, 0.7767], ["O", 0.6383, 0.2253, 0.68], ["O", 0.319, 0.6563, 0.628], ["Zr", 0.7998, 0.5924, 0.7547], ["O", 0.2486, 0.3609, 0.6885], ["O", 0.7049, 0.8232, 0.6857], ["O", 0.3269, 0.8601, 0.88], ["O", 0.5173, 0.8168, 0.9122], ["Zr", 0.6929, 0.8758, 0.7258], ["Zr", 0.981, 0.8177, 0.9414], ["O", 0.8668, 0.1874, 0.9638], ["O", 0.6833, 0.0477, 0.7356], ["O", 0.0344, 0.0812, 0.7145], ["O", 0.5875, 0.5127, 0.7419], ["O", 0.9859, 0.4876, 0.9639], ["O", 0.8644, 0.3455, 0.8104], ["O", 0.918, 0.6803, 0.7924], ["O", 0.1712, 0.3462, 0.6299], ["O", 0.0436, 0.8627, 0.6834], ["O", 0.9877, 0.3403, 0.6871], ["Ca", 0.1413, 0.1102, 0.6625], ["O", 0.0095, 0.6888, 0.7333], ["Zr", 0.3893, 0.6904, 0.8799], ["Zr", 0.4401, 0.5084, 0.7122], ["Zr", 0.1082, 0.699, 0.8859], ["O", 0.3468, 0.1822, 0.9615], ["O", 0.3022, 0.3457, 0.7446], ["O", 0.1828, 0.5329, 0.7939], ["O", 0.8071, 0.4214, 0.7367], ["Ca", 0.4886, 0.8524, 0.6553], ["Zr", 0.083, 0.0573, 0.8935], ["O", 0.6777, 0.34, 0.6281], ["O", 0.4664, 0.77, 0.8312], ["O", 0.2661, 0.939, 0.7304]]}, "definitions": "The barrier for holes is the channel's valence edge less the insulator's, and that for electrons is the insulator's conduction edge less the channel's. By our own rule, the glass's valence edge passes over one filled level for every 20 anions, which in oxides usually puts it 0.2 to 0.7 eV under the highest, and with nitrogen can put it further. Its conduction edge passes over up to as many empty levels that are spread over fewer than ten atoms.", "run_times": ["r²SCAN and HSE06 on the channel's crystal (8 atoms): 8 s on 16 vCPUs (Intel Xeon).", "melt, quench and vibrations of the glass with PET-MAD, 6 runs (98 atoms): 1,842 to 2,009 s each on 4 vCPUs (AMD EPYC).", "r²SCAN relaxation of the glass in the DFT code, 6 runs (98 atoms): 168 to 707 s each on 16 vCPUs (AMD EPYC, Intel Xeon).", "levels of the glass in the DFT code, once with HSE06 and twice with dielectric-dependent PBE0, 6 runs (98 atoms): 200 to 255 s each on 16 vCPUs (AMD EPYC).", "melt and quench of the insulator on the channel with PET-MAD, 10 runs (278 atoms): 494 to 1,716 s each on 16 vCPUs (AMD EPYC, Intel Xeon).", "r²SCAN relaxation of the stack in the DFT code, 10 runs (374 atoms): 199 to 509 s each on 16 vCPUs (Intel Xeon)."]}